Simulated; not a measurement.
{"subject": "A step of wet etching: the Si–O bond of SiF₃–OSiH₃, attacked in water by H₃O⁺ (hydrolysis), with 6 further water molecules", "context": "The cluster is a free molecule that stands for one site of SiO₂, with no lattice to hold it. The etchant is met in acid baths. Clusters and etchants are crossed systematically, so this needn't be a workable etch, and one step's rate isn't a film's etch rate.", "cluster_smiles": "F[Si:1](F)(F)[O:2][SiH3]", "etchant_smiles": "[OH3+:3]", "numbered_atoms": "1 is the centre, 2 leaves it, and 3 or an atom like it attacks. Protons on N, O, S and halogens are free to move, so the names are of the starting forms.", "total_charge": 1, "method": {"search": "A learned potential (OrbMol-v2), with a correction for the solvent that we fitted to DFT, searched at random for the complexes, intermediates and saddles, with protons passing directly or by way of the other molecules. It kept only paths on which the named etchant breaks the named bond, though a water may bind the centre too, and which leave the cluster's other bonds whole. So an attack by another of the molecules, on another bond or on a capping group may be faster. Most of that search ran on a quicker network that we taught to copy the potential, which then refined the lowest. All structures are closed shells, so no path by way of radicals, or of the solid's own electrons and holes, was searched.", "structures_and_vibrations": "B3LYP-D4 in PySCF, in a C-PCM continuum of water with SMD's radii (but at least 2 Å for metals), then converged the lowest candidates, followed each saddle downhill to both its ends by relaxations in short steps, and gave the vibrations, by differences of its forces. Its basis is def2-SVP on H to F, and def2-TZVP on heavier atoms without the main groups' f functions, with diffuse functions on N, chalcogens and halogens. Every structure, vibration and energy here is from DFT or beyond. ", "energies": "Final energies are single points by PySCF, in the def2-TZVPD basis with density fitting, in SMD's continuum of water at 25 °C, with SMD18's radii for Br and I and at least 2 Å for each metal. Elements past Kr have def2's scalar-relativistic core potentials, and there is no other relativity, no spin–orbit coupling and no counterpoise correction. The second continuum is C-PCM, with 1.2 times the van der Waals radii (1.32 Å for H, and at least 2.4 Å for metals) and no surface tensions. The values in a vacuum are on the same structures. There most ions with two or more negative charges don't bind their last electrons, which only the basis holds in. CCSD(T) is a composite estimate of its basis limit in a vacuum, with ωB97M-V's solvation energy added: Hartree–Fock in quadruple zeta, MP2's correlation extrapolated from triple and quadruple zeta (both by PySCF), and Psi4's DLPNO-CCSD(T) less its local MP2 in triple zeta, with its normal cut-offs, but for a tight one on pairs and looser ones on triples. The bases are jun-cc-pV(n+d)Z for H, B to F and Al to Cl, cc-pwCVnZ for the d block, and aug-cc-pwCVnZ less its highest diffuse shell for the heavier p block, with core potentials from Cu on. The d block's outer cores and the heavier p block's d shells are correlated, and other cores are frozen. On 14 small reactions of ours, the local approximation was 0.014 eV (0.6% of their mean size) from canonical CCSD(T) on average, and at most 0.04 eV (3%), and bound every complex a little too weakly.", "charges_and_bond_orders": "Charges, Wiberg's bond orders (both in intrinsic atomic orbitals) and frontier levels are ωB97M-V's in SMD. Atoms are numbered by their lines in that point's own structure, and angles are in degrees.", "free_energies": "A free energy adds to each method's energy the zero-point and thermal terms of a rigid rotor and harmonic oscillator, with Grimme's free-rotor entropy for soft modes, at 1 mol/L. Each state is the lowest arrangement that was found for it, with no symmetry number or entropy of conformers, so values are for one bond. Changes of conformer and of hydrogen bonds, the moves of protons away from an intermediate's centre or within the reactants' and products' complexes, and a metal's uptake of water are all taken to be fast.", "barriers_and_rates": "The barrier is the largest rise in free energy along the path, from the separate reactants, their complex, or any intermediate that is reached before that rise's top. B3LYP-D4, with estimated thermal terms, judges which minima off the path are so reached. But where such a minimum seemed deep enough to raise the barrier, and its way in lay within about 30 kJ/mol of that top, ωB97M-V at 25 °C settles it for all methods. Every method's barrier is along the path that is lowest by ωB97M-V, which needn't be its own lowest. Rates are Eyring's, with no tunnelling or recrossing. The continuum is that of pure water at 25 °C at every temperature, which is a rough stand-in for a hot or concentrated bath, and its own entropy is counted in the energy. Bringing molecules together costs a gas's entropy here, so a barrier from the separate reactants probably grows too fast with temperature, by roughly 15 kJ/mol in 100 K, and these rates give no reliable activation energy."}, "known_errors": "These calculations missed their check against measurements, in every method. On 31 measured rates of molecules in water, ωB97M-V's barriers are 13 kJ/mol (17%) off on average, which is over a hundredfold in rate. It orders 49 of 53 clearly different pairs of molecules' rates rightly, but its differences are about as far off as the measured ones are large. Against 19 etch rates of Si, Ge and their compounds, each taken as one site's barrier, it's 27 kJ/mol (30%) off, and orders only 16 of 21 clear pairs rightly, so it doesn't predict selectivities. Its 22 activation energies are 30 kJ/mol (51%) too low on average. No molecule tested an oxidation, fluoride's attack on Si, or any bond of Si or Ge but Si–O, and nothing tested HfO₂, ZrO₂, a low-k film or any III–V compound but AlN. For Si–O bonds, ωB97M-V's barriers are 13 kJ/mol (19%) too high on average for four methylsiloxanes with H₃O⁺ and OH⁻, but 30 (30%) too low against six etch rates of silica. H₃O⁺ has to stay beside the bond, and one of its own few waters attacks, so its barrier is probably higher than in a bath. Water's own path also runs in such a bath, so a barrier above water's doesn't mean that this etchant slows the step. In our own tests, three new searches in place of the one, with an earlier and less thorough way of following them up, moved 102 barriers by 4 kJ/mol (6%) on average, 13 of them by over 10, and by at most 26. Converging and vibrating the structures again in a triple-zeta basis on every atom moved 21 smaller cases' barriers by 1.2 kJ/mol (1.4%) on average, and by at most 4. The forces leave out the grid's response. Adding it, on a finer grid, moved 34 structures' free energies by 0.3 kJ/mol on average (0.4% of a typical barrier), and by at most 3.", "separate_reactants": {"about": "The zero of every level is the cluster alone at 1 mol/L, and the etchant together with its waters at 1 mol/L, each in the continuum. The etchant's waters are arranged as in a further search, for forms with fewer hydrogen bonds, whose softer vibrations lower the free energy. ", "cluster": {"centre": "Si2", "centre's_charge": 2.16, "centre's_neighbours": [{"atoms": "Si2–O5", "group": "O(Si), which leaves", "length_ang": 1.569, "bond_order": 0.81, "charge": -1.02, "hydrogen_bonds_accepted": 0}, {"atoms": "Si2–F1", "group": "F", "length_ang": 1.585, "bond_order": 0.66, "charge": -0.57, "hydrogen_bonds_accepted": 0, "angle_from_the_leaving_atom": 112}, {"atoms": "Si2–F3", "group": "F", "length_ang": 1.586, "bond_order": 0.66, "charge": -0.57, "hydrogen_bonds_accepted": 0, "angle_from_the_leaving_atom": 112}, {"atoms": "Si2–F4", "group": "F", "length_ang": 1.586, "bond_order": 0.66, "charge": -0.57, "hydrogen_bonds_accepted": 0, "angle_from_the_leaving_atom": 112}], "highest_filled_eV": -11.712, "lowest_empty_eV": 0.612}, "etchant_with_its_waters": {"molecules": "H₃O⁺ + 6 H₂O", "highest_filled_eV": -11.662, "imaginary_modes_counted_as_real_per_cm": ["61i", "9i"]}}, "mechanism": "associative: the centre takes a new group, and the bond breaks afterwards", "lowest_path_found": [{"point": "the reactants' complex", "molecules": "Si₂H₃OF₃ + H₃O⁺ + 6 H₂O", "energy_without_thermal_terms_by_ωB97M-V_kJ_per_mol": -43.8, "centre": "Si2", "centre's_charge": 2.12, "centre's_neighbours": [{"atoms": "Si2–O5", "group": "O(Si), which leaves", "length_ang": 1.579, "bond_order": 0.8, "charge": -1.01, "hydrogen_bonds_accepted": 0}, {"atoms": "Si2–F1", "group": "F", "length_ang": 1.585, "bond_order": 0.66, "charge": -0.57, "hydrogen_bonds_accepted": 0, "angle_from_the_leaving_atom": 115}, {"atoms": "Si2–F3", "group": "F", "length_ang": 1.583, "bond_order": 0.66, "charge": -0.56, "hydrogen_bonds_accepted": 0, "angle_from_the_leaving_atom": 115}, {"atoms": "Si2–F4", "group": "F", "length_ang": 1.595, "bond_order": 0.65, "charge": -0.58, "hydrogen_bonds_accepted": 0, "angle_from_the_leaving_atom": 108}]}, {"point": "saddle 1", "what": "Between the two ends of its descents, Si2–O10 forms.", "unstable_mode_per_cm": "157i", "that_mode_mostly_changes": ["Si2–O10"], "free_energy_at_25_C_kJ_per_mol": {"ωB97M-V": 41.1, "PBE0-D3(BJ)": 41.8, "r²SCAN-D4": 36.5, "LC-ωPBE-D3(BJ)": 43.7, "ωB97M-V in C-PCM": 50.4}, "energy_without_thermal_terms_by_ωB97M-V_kJ_per_mol": -41.2, "centre": "Si2", "centre's_charge": 2.07, "centre's_neighbours": [{"atoms": "Si2–O5", "group": "O(Si), which leaves", "length_ang": 1.595, "bond_order": 0.77, "charge": -1.02, "hydrogen_bonds_accepted": 0}, {"atoms": "Si2–F1", "group": "F", "length_ang": 1.602, "bond_order": 0.64, "charge": -0.58, "hydrogen_bonds_accepted": 0, "angle_from_the_leaving_atom": 119}, {"atoms": "Si2–F3", "group": "F", "length_ang": 1.6, "bond_order": 0.63, "charge": -0.57, "hydrogen_bonds_accepted": 0, "angle_from_the_leaving_atom": 118}, {"atoms": "Si2–F4", "group": "F", "length_ang": 1.629, "bond_order": 0.6, "charge": -0.6, "hydrogen_bonds_accepted": 0, "angle_from_the_leaving_atom": 101}, {"atoms": "Si2–O10", "group": "OH₂", "length_ang": 2.212, "bond_order": 0.24, "charge": -0.7, "hydrogen_bonds_accepted": 1, "angle_from_the_leaving_atom": 87}]}, {"point": "intermediate 1", "what": "an adduct", "molecules": "Si₂H₅O₂F₃ + H₃O⁺ + 5 H₂O", "free_energy_at_25_C_kJ_per_mol": {"ωB97M-V": 30.2, "PBE0-D3(BJ)": 28.6, "r²SCAN-D4": 22.1, "LC-ωPBE-D3(BJ)": 29.8, "ωB97M-V in C-PCM": 48.5}, "energy_without_thermal_terms_by_ωB97M-V_kJ_per_mol": -59.7, "centre": "Si2", "centre's_charge": 2.03, "centre's_neighbours": [{"atoms": "Si2–O5", "group": "O(Si), which leaves", "length_ang": 1.656, "bond_order": 0.68, "charge": -1.01, "hydrogen_bonds_accepted": 1}, {"atoms": "Si2–F1", "group": "F", "length_ang": 1.673, "bond_order": 0.53, "charge": -0.64, "hydrogen_bonds_accepted": 0, "angle_from_the_leaving_atom": 92}, {"atoms": "Si2–F3", "group": "F", "length_ang": 1.686, "bond_order": 0.52, "charge": -0.63, "hydrogen_bonds_accepted": 0, "angle_from_the_leaving_atom": 93}, {"atoms": "Si2–F4", "group": "F", "length_ang": 1.628, "bond_order": 0.62, "charge": -0.59, "hydrogen_bonds_accepted": 0, "angle_from_the_leaving_atom": 118}, {"atoms": "Si2–O9", "group": "OH₂", "length_ang": 1.729, "bond_order": 0.55, "charge": -0.71, "hydrogen_bonds_accepted": 0, "angle_from_the_leaving_atom": 121}]}, {"point": "saddle 2", "what": "Between the two ends of its descents, H23 moves from O9 to O10.", "unstable_mode_per_cm": "268i", "that_mode_mostly_changes": ["O10–H23", "O9–H23"], "free_energy_at_25_C_kJ_per_mol": {"ωB97M-V": 27.6, "PBE0-D3(BJ)": 27.1, "r²SCAN-D4": 16.8, "LC-ωPBE-D3(BJ)": 29.2, "ωB97M-V in C-PCM": 49.6}, "energy_without_thermal_terms_by_ωB97M-V_kJ_per_mol": -54.6, "note": "By ωB97M-V, with the thermal terms, it lies under a neighbouring minimum, and so is no barrier from that side.", "centre": "Si2", "centre's_charge": 2.01, "centre's_neighbours": [{"atoms": "Si2–O5", "group": "O(Si), which leaves", "length_ang": 1.64, "bond_order": 0.72, "charge": -1.02, "hydrogen_bonds_accepted": 0}, {"atoms": "Si2–F1", "group": "F", "length_ang": 1.713, "bond_order": 0.48, "charge": -0.61, "hydrogen_bonds_accepted": 1, "angle_from_the_leaving_atom": 92}, {"atoms": "Si2–F3", "group": "F", "length_ang": 1.646, "bond_order": 0.58, "charge": -0.58, "hydrogen_bonds_accepted": 1, "angle_from_the_leaving_atom": 119}, {"atoms": "Si2–F4", "group": "F", "length_ang": 1.676, "bond_order": 0.53, "charge": -0.64, "hydrogen_bonds_accepted": 0, "angle_from_the_leaving_atom": 93}, {"atoms": "Si2–O9", "group": "OH₂", "length_ang": 1.704, "bond_order": 0.6, "charge": -0.75, "hydrogen_bonds_accepted": 0, "angle_from_the_leaving_atom": 122}], "other_changing_bonds": [{"atoms": "O9–H23", "length_ang": 1.142, "bond_order": 0.48}, {"atoms": "O10–H23", "length_ang": 1.287, "bond_order": 0.35}]}, {"point": "intermediate 2", "what": "an adduct", "molecules": "Si₂H₄O₂F₃⁻ + 2 H₃O⁺ + 4 H₂O", "free_energy_at_25_C_kJ_per_mol": {"PBE0-D3(BJ)": 25.7, "r²SCAN-D4": 18.6, "LC-ωPBE-D3(BJ)": 26.9, "ωB97M-V in C-PCM": 45.2}, "energy_without_thermal_terms_by_ωB97M-V_kJ_per_mol": -61.1, "centre": "Si2", "centre's_charge": 2.01, "centre's_neighbours": [{"atoms": "Si2–O5", "group": "O(Si), which leaves", "length_ang": 1.674, "bond_order": 0.65, "charge": -1.0, "hydrogen_bonds_accepted": 1}, {"atoms": "Si2–F1", "group": "F", "length_ang": 1.634, "bond_order": 0.6, "charge": -0.6, "hydrogen_bonds_accepted": 0, "angle_from_the_leaving_atom": 119}, {"atoms": "Si2–F3", "group": "F", "length_ang": 1.703, "bond_order": 0.51, "charge": -0.63, "hydrogen_bonds_accepted": 0, "angle_from_the_leaving_atom": 92}, {"atoms": "Si2–F4", "group": "F", "length_ang": 1.7, "bond_order": 0.49, "charge": -0.62, "hydrogen_bonds_accepted": 1, "angle_from_the_leaving_atom": 90}, {"atoms": "Si2–O12", "group": "OH", "length_ang": 1.678, "bond_order": 0.67, "charge": -0.85, "hydrogen_bonds_accepted": 1, "angle_from_the_leaving_atom": 121}]}, {"point": "saddle 3", "what": "Between the two ends of its descents, H29 moves from O7 to O5.", "unstable_mode_per_cm": "244i", "that_mode_mostly_changes": ["O7–H29", "O5–H29"], "free_energy_at_25_C_kJ_per_mol": {"ωB97M-V": 43.8, "PBE0-D3(BJ)": 39.5, "r²SCAN-D4": 31.7, "LC-ωPBE-D3(BJ)": 42.8, "ωB97M-V in C-PCM": 55.2}, "energy_without_thermal_terms_by_ωB97M-V_kJ_per_mol": -36.5, "centre": "Si2", "centre's_charge": 2.03, "centre's_neighbours": [{"atoms": "Si2–O5", "group": "OH(Si), which leaves", "length_ang": 1.848, "bond_order": 0.44, "charge": -0.89, "hydrogen_bonds_accepted": 0}, {"atoms": "Si2–F1", "group": "F", "length_ang": 1.632, "bond_order": 0.59, "charge": -0.58, "hydrogen_bonds_accepted": 0, "angle_from_the_leaving_atom": 87}, {"atoms": "Si2–F3", "group": "F", "length_ang": 1.665, "bond_order": 0.55, "charge": -0.63, "hydrogen_bonds_accepted": 0, "angle_from_the_leaving_atom": 176}, {"atoms": "Si2–F4", "group": "F", "length_ang": 1.626, "bond_order": 0.6, "charge": -0.59, "hydrogen_bonds_accepted": 0, "angle_from_the_leaving_atom": 87}, {"atoms": "Si2–O12", "group": "OH", "length_ang": 1.647, "bond_order": 0.71, "charge": -0.87, "hydrogen_bonds_accepted": 1, "angle_from_the_leaving_atom": 92}], "other_changing_bonds": [{"atoms": "O5–H29", "length_ang": 1.145, "bond_order": 0.47}, {"atoms": "O7–H29", "length_ang": 1.281, "bond_order": 0.35}], "other_imaginary_modes_counted_as_real_per_cm": ["44i"]}, {"point": "intermediate 3", "what": "an adduct", "molecules": "Si₂H₅O₂F₃ + H₃O⁺ + 5 H₂O", "free_energy_at_25_C_kJ_per_mol": {"ωB97M-V": 43.7, "PBE0-D3(BJ)": 40.8, "r²SCAN-D4": 33.7, "LC-ωPBE-D3(BJ)": 43.8, "ωB97M-V in C-PCM": 54.2}, "centre": "Si2", "centre's_charge": 2.03, "centre's_neighbours": [{"atoms": "Si2–O5", "group": "OH(Si), which leaves", "length_ang": 1.874, "bond_order": 0.42, "charge": -0.87, "hydrogen_bonds_accepted": 0}, {"atoms": "Si2–F1", "group": "F", "length_ang": 1.628, "bond_order": 0.59, "charge": -0.58, "hydrogen_bonds_accepted": 0, "angle_from_the_leaving_atom": 86}, {"atoms": "Si2–F3", "group": "F", "length_ang": 1.66, "bond_order": 0.56, "charge": -0.63, "hydrogen_bonds_accepted": 0, "angle_from_the_leaving_atom": 176}, {"atoms": "Si2–F4", "group": "F", "length_ang": 1.623, "bond_order": 0.61, "charge": -0.59, "hydrogen_bonds_accepted": 0, "angle_from_the_leaving_atom": 86}, {"atoms": "Si2–O12", "group": "OH", "length_ang": 1.642, "bond_order": 0.72, "charge": -0.87, "hydrogen_bonds_accepted": 1, "angle_from_the_leaving_atom": 91}], "imaginary_modes_counted_as_real_per_cm": ["31i"]}, {"point": "held point 1", "what": "No lower saddle was found for this part, in which Si2–O5 breaks. In its place this is the structure relaxed with Si2–O5 held apart, from which DFT falls to the bonded side when it's let go.", "force_left_on_that_bond_eV_per_ang": 0.03, "free_energy_at_25_C_kJ_per_mol": {"ωB97M-V": 47.2, "PBE0-D3(BJ)": 43.0, "r²SCAN-D4": 38.8, "LC-ωPBE-D3(BJ)": 50.4, "ωB97M-V in C-PCM": 59.4}, "energy_without_thermal_terms_by_ωB97M-V_kJ_per_mol": -30.1, "centre": "Si2", "centre's_charge": 2.12, "centre's_neighbours": [{"atoms": "Si2–O5", "group": "OH(Si), which leaves", "length_ang": 3.369, "bond_order": 0, "charge": -0.93, "hydrogen_bonds_accepted": 0}, {"atoms": "Si2–F1", "group": "F", "length_ang": 1.591, "bond_order": 0.65, "charge": -0.56, "hydrogen_bonds_accepted": 1, "angle_from_the_leaving_atom": 68}, {"atoms": "Si2–F3", "group": "F", "length_ang": 1.586, "bond_order": 0.66, "charge": -0.56, "hydrogen_bonds_accepted": 0, "angle_from_the_leaving_atom": 66}, {"atoms": "Si2–F4", "group": "F", "length_ang": 1.588, "bond_order": 0.66, "charge": -0.57, "hydrogen_bonds_accepted": 0, "angle_from_the_leaving_atom": 166}, {"atoms": "Si2–O13", "group": "OH", "length_ang": 1.583, "bond_order": 0.85, "charge": -0.91, "hydrogen_bonds_accepted": 1, "angle_from_the_leaving_atom": 86}]}, {"point": "the products' complex", "molecules": "SiH₃O₂F₃ + SiH₄O + H₃O⁺ + 4 H₂O", "energy_without_thermal_terms_by_ωB97M-V_kJ_per_mol": -52.5, "centre": "Si2", "centre's_charge": 2.04, "centre's_neighbours": [{"atoms": "Si2–O5", "group": "OH(Si), which leaves", "length_ang": 4.107, "bond_order": 0, "charge": -0.88, "hydrogen_bonds_accepted": 1}, {"atoms": "Si2–F1", "group": "F", "length_ang": 1.624, "bond_order": 0.61, "charge": -0.59, "hydrogen_bonds_accepted": 0}, {"atoms": "Si2–F3", "group": "F", "length_ang": 1.627, "bond_order": 0.6, "charge": -0.59, "hydrogen_bonds_accepted": 0}, {"atoms": "Si2–F4", "group": "F", "length_ang": 1.671, "bond_order": 0.55, "charge": -0.63, "hydrogen_bonds_accepted": 0}, {"atoms": "Si2–O7", "group": "OH", "length_ang": 1.666, "bond_order": 0.68, "charge": -0.86, "hydrogen_bonds_accepted": 1}, {"atoms": "Si2–O12", "group": "OH₂", "length_ang": 1.813, "bond_order": 0.46, "charge": -0.73, "hydrogen_bonds_accepted": 0}]}], "barrier": {"range_over_the_methods_kJ_per_mol": 20.6, "that_range_as_percent_of_ωB97M-V's_barrier": 44, "by_ωB97M-V_it_runs": "from the separate reactants to held point 1", "its_parts_by_ωB97M-V_kJ_per_mol": {"energy_in_a_vacuum": 1.2, "the_continuum": -31.3, "zero_point_energy": 11.5, "thermal_enthalpy": -6.2, "minus_T_times_entropy": 71.9}, "the_same_rise_by_the_structures'_B3LYP-D4_kJ_per_mol": 44.6}, "rates": [{"celsius": 25, "barrier_by_ωB97M-V_kJ_per_mol": 47.2, "log10_of_the_rate_per_second_with_1_mol_per_L_of_etchant": {"ωB97M-V": 4.5, "PBE0-D3(BJ)": 5.3, "r²SCAN-D4": 6.0, "LC-ωPBE-D3(BJ)": 4.0, "ωB97M-V in C-PCM": 2.4}, "log10_of_the_dilute_rate_constant_from_the_separate_reactants_by_ωB97M-V_L_per_mol_s": 4.5}, {"celsius": 80, "barrier_by_ωB97M-V_kJ_per_mol": 60.2, "log10_of_the_rate_per_second_with_1_mol_per_L_of_etchant": {"ωB97M-V": 4.0, "PBE0-D3(BJ)": 4.6, "r²SCAN-D4": 5.2, "LC-ωPBE-D3(BJ)": 3.5, "ωB97M-V in C-PCM": 2.2}}, {"celsius": 160, "barrier_by_ωB97M-V_kJ_per_mol": 79.1, "log10_of_the_rate_per_second_with_1_mol_per_L_of_etchant": {"ωB97M-V": 3.4, "PBE0-D3(BJ)": 3.9, "r²SCAN-D4": 4.4, "LC-ωPBE-D3(BJ)": 3.0, "ωB97M-V in C-PCM": 1.9}}], "other_minima": [{"point": "intermediate 4", "what": "an adduct", "molecules": "Si₂H₇O₃F₃ + H₃O⁺ + 4 H₂O", "free_energy_at_25_C_kJ_per_mol": {"ωB97M-V": 30.3, "r²SCAN-D4": 27.4, "LC-ωPBE-D3(BJ)": 31.1}, "energy_without_thermal_terms_by_ωB97M-V_kJ_per_mol": -65.5, "centre": "Si2", "centre's_charge": 1.96, "centre's_neighbours": [{"atoms": "Si2–O5", "group": "O(Si), which leaves", "length_ang": 1.753, "bond_order": 0.54, "charge": -0.99, "hydrogen_bonds_accepted": 1}, {"atoms": "Si2–F1", "group": "F", "length_ang": 1.67, "bond_order": 0.54, "charge": -0.63, "hydrogen_bonds_accepted": 0, "angle_from_the_leaving_atom": 94}, {"atoms": "Si2–F3", "group": "F", "length_ang": 1.679, "bond_order": 0.53, "charge": -0.64, "hydrogen_bonds_accepted": 0, "angle_from_the_leaving_atom": 173}, {"atoms": "Si2–F4", "group": "F", "length_ang": 1.685, "bond_order": 0.52, "charge": -0.62, "hydrogen_bonds_accepted": 0, "angle_from_the_leaving_atom": 91}, {"atoms": "Si2–O7", "group": "OH₂", "length_ang": 1.858, "bond_order": 0.42, "charge": -0.7, "hydrogen_bonds_accepted": 0, "angle_from_the_leaving_atom": 87}, {"atoms": "Si2–O12", "group": "OH₂", "length_ang": 1.853, "bond_order": 0.43, "charge": -0.69, "hydrogen_bonds_accepted": 0, "angle_from_the_leaving_atom": 90}]}], "net_reaction": {"about": "That bond's reaction with the neutral reagent, between separate molecules in the continuum with no explicit water, each at 1 mol/L but for water, which is pure. Against eight measured equilibria, ωB97M-V's net reactions are 28 kJ/mol (109%) too favourable for the four in which HF replaces a borate's OH, and 6 (47%) off on average for the rest.", "smiles": "F[Si](F)(F)O[SiH3] + O >> O[SiH3] + O[Si](F)(F)F", "free_energy_at_25_C_kJ_per_mol": {"ωB97M-V": 1.5, "PBE0-D3(BJ)": 1.7, "r²SCAN-D4": 0.1, "LC-ωPBE-D3(BJ)": 3.7, "CCSD(T)": 4.0, "ωB97M-V in C-PCM": 2.2}, "energy_without_thermal_terms_by_ωB97M-V_kJ_per_mol": 16.2}, "other_saddles_or_held_points": {"about": "These are the structures' own B3LYP-D4 energies, with no thermal terms, above the reactants' complex. None is on the paths above.", "list": [{"between": ["intermediate 4", "intermediate 1"], "is_a_saddle": true, "energy_kJ_per_mol": -3.5, "changing_bonds_ang": ["Si–O 2.92"]}, {"between": ["intermediate 4", "an adduct"], "is_a_saddle": true, "energy_kJ_per_mol": 5.7, "changing_bonds_ang": ["O–H 1.08", "O–H 1.23", "O–H 1.18", "O–H 1.39"]}, {"between": ["the products' complex", "an adduct"], "is_a_saddle": true, "energy_kJ_per_mol": 18.6, "changing_bonds_ang": ["Si–O 2.82"]}, {"between": ["the products' complex", "an adduct"], "is_a_saddle": true, "energy_kJ_per_mol": 22.7, "changing_bonds_ang": ["Si–O 2.51", "O–H 1.48", "O–H 1.05"]}, {"between": ["the products' complex", "intermediate 2"], "is_a_saddle": true, "energy_kJ_per_mol": 29.0, "changing_bonds_ang": ["Si–O 2.56"]}]}, "starts_in_the_search": 9287, "doubts": ["Some of these results are doubtful; see the notes after them."], "series": ["Si–OSiH₃, with OH or F on the centre, in which what changes is the number of F groups on the centre", "Si–OSiH₃, with F or OSiH₃ on the centre, in which what changes is the number of OSiH₃ groups on the centre", "SiF₃ bound to another Si through O, in which what changes is the group that leaves", "Si–OSiH₃, with F or CH₃ on the centre, in which what changes is the number of CH₃ groups on the centre", "SiF₃ bound to SiH₃ through a bridge, in which what changes is the bridge", "SiF₃–OSiH₃ with each etchant"], "structures_ang": {"the separate cluster": ["F -0.840 -1.371 2.127", "Si -1.008 -0.107 1.184", "F -0.867 1.173 2.108", "F -2.503 -0.129 0.655", "O 0.038 -0.112 0.014", "Si 1.081 0.096 -1.262", "H 1.416 1.532 -1.351", "H 0.395 -0.367 -2.486", "H 2.287 -0.714 -0.989"], "the reactants' complex": ["F 1.089 1.516 -3.065", "Si 1.273 0.040 -2.515", "F -0.083 -0.464 -1.872", "F 1.429 -0.852 -3.828", "O 2.557 -0.186 -1.623", "Si 3.650 0.261 -0.451", "O 0.375 0.072 1.936", "O -2.175 0.594 2.665", "O -1.874 1.986 -1.087", "O 0.679 1.688 -0.254", "O -2.260 -2.148 -0.307", "O 0.320 -2.362 0.671", "O -3.079 0.209 0.300", "H 4.915 -0.430 -0.780", "H 3.149 -0.179 0.866", "H 3.835 1.727 -0.488", "H 1.102 0.103 2.578", "H -1.215 0.382 2.524", "H 0.414 -0.829 1.531", "H -2.495 -0.054 3.313", "H -2.767 0.354 1.271", "H -0.926 1.961 -0.788", "H -2.198 2.873 -0.865", "H 0.609 1.172 0.587", "H 1.143 2.506 -0.024", "H -1.324 -2.261 -0.012", "H -2.250 -2.309 -1.264", "H 1.014 -2.440 -0.004", "H 0.441 -3.137 1.244", "H -2.743 -0.719 0.016", "H -2.606 0.924 -0.276"], "saddle 1": ["F 0.931 1.990 -2.944", "Si 1.191 0.559 -2.272", "F -0.101 -0.308 -1.899", "F 1.558 -0.229 -3.650", "O 2.528 0.326 -1.434", "Si 3.684 0.422 -0.260", "O 0.482 0.214 1.669", "O -2.045 0.454 2.654", "O -2.327 1.909 -0.980", "O 0.418 1.690 -0.536", "O -2.018 -2.282 -0.373", "O 0.574 -2.287 0.595", "O -3.124 -0.102 0.403", "H 5.001 0.525 -0.928", "H 3.619 -0.805 0.563", "H 3.442 1.616 0.580", "H 1.219 0.367 2.280", "H -1.088 0.359 2.415", "H 0.584 -0.715 1.340", "H -2.211 -0.202 3.349", "H -2.741 0.098 1.338", "H -2.475 1.826 -1.935", "H -1.348 1.912 -0.866", "H 0.457 1.186 0.331", "H 0.853 2.544 -0.375", "H -2.479 -3.055 -0.013", "H -1.094 -2.339 -0.030", "H 1.242 -2.364 -0.106", "H 0.773 -3.012 1.211", "H -2.682 -0.972 0.078", "H -2.823 0.672 -0.203"], "intermediate 1": ["F -1.892 1.938 -0.269", "Si -0.998 1.310 -1.536", "F -0.185 0.495 -2.767", "F -2.059 1.909 -2.616", "O 0.328 2.222 -1.143", "Si 1.818 2.422 -1.860", "O 0.543 0.221 2.194", "O -1.798 -0.837 1.602", "O -1.265 -0.245 -0.827", "O 2.031 -0.995 0.511", "O 0.121 -2.341 -0.987", "O -1.237 -3.450 1.111", "O 0.403 2.700 1.610", "H 2.491 3.498 -1.100", "H 1.665 2.819 -3.278", "H 2.611 1.174 -1.761", "H -0.693 -3.904 1.777", "H 0.508 1.231 1.976", "H -0.338 -2.906 -0.315", "H -0.381 -0.156 2.057", "H -2.619 -0.639 2.081", "H -0.703 -1.083 -1.053", "H -1.607 -0.358 0.126", "H 2.553 -0.399 -0.050", "H 1.158 -0.241 1.503", "H 0.228 -2.875 -1.790", "H 1.449 -1.496 -0.107", "H -1.709 -1.824 1.551", "H -1.972 -4.058 0.929", "H 0.330 2.687 0.629", "H 1.222 3.182 1.805"], "saddle 2": ["F -0.412 -0.575 1.958", "Si -1.222 0.714 1.171", "F -2.300 -0.383 0.583", "F -1.955 1.914 0.260", "O -1.549 1.466 2.591", "Si -1.262 1.202 4.197", "O 0.363 -1.999 -1.944", "O -2.080 -1.261 -2.073", "O 0.225 0.993 0.315", "O 2.332 -0.206 0.265", "O 0.885 -2.518 0.553", "O 0.458 2.265 -1.968", "O 1.955 -0.010 -2.435", "H -1.857 2.342 4.932", "H 0.194 1.146 4.467", "H -1.900 -0.060 4.644", "H -0.615 -1.678 -2.014", "H 0.976 -1.222 -2.184", "H 0.541 -2.246 -0.974", "H -2.319 -0.919 -1.190", "H -2.226 -0.521 -2.684", "H 0.230 1.578 -0.502", "H 1.208 0.413 0.362", "H 2.104 -1.147 0.447", "H 2.486 -0.172 -0.710", "H 0.291 -2.032 1.163", "H 0.943 -3.430 0.876", "H -0.357 2.392 -2.482", "H 0.892 3.134 -1.952", "H 1.471 0.850 -2.436", "H 2.501 -0.031 -3.236"], "intermediate 2": ["F -0.799 3.575 -1.090", "Si -1.049 1.995 -0.757", "F -2.630 2.131 -1.376", "F 0.526 1.902 -0.126", "O -0.645 0.859 -1.918", "Si -1.511 0.297 -3.232", "O -0.417 0.346 2.669", "O 1.202 -0.953 -1.257", "O -0.330 -2.157 2.246", "O -0.544 -2.706 -0.466", "O 1.896 1.390 2.115", "O -1.647 1.522 0.737", "O 2.858 -0.684 0.617", "H -1.873 1.412 -4.134", "H -2.722 -0.433 -2.794", "H -0.599 -0.638 -3.929", "H 0.520 0.721 2.600", "H 0.643 -0.145 -1.447", "H 2.636 0.068 1.218", "H 1.882 -0.780 -0.479", "H 0.552 -1.677 -0.964", "H -0.405 -2.384 1.289", "H 0.518 -2.529 2.536", "H -0.376 -3.627 -0.725", "H -1.422 -2.493 -0.824", "H 2.366 2.024 2.679", "H 1.537 1.891 1.353", "H -0.935 0.790 1.908", "H -2.613 1.455 0.789", "H -0.369 -0.674 2.480", "H 3.750 -0.499 0.280"], "saddle 3": ["F -2.351 2.791 0.989", "Si -0.864 2.145 0.802", "F -0.404 2.663 2.317", "F 0.310 3.025 0.102", "O -1.396 1.685 -0.907", "Si -2.963 1.433 -1.481", "O 0.391 1.374 -2.518", "O 0.347 -3.036 1.914", "O 1.313 -0.635 2.405", "O 3.086 -0.233 0.651", "O -0.653 -1.654 -0.293", "O -0.607 0.566 1.194", "O 1.575 -0.782 -1.554", "H -2.801 0.727 -2.770", "H -3.647 2.728 -1.682", "H -3.692 0.596 -0.506", "H 0.922 0.578 -2.212", "H 0.996 -3.742 1.757", "H 0.998 2.133 -2.517", "H -0.758 -0.151 0.526", "H -0.259 -3.388 2.587", "H 2.093 -0.497 1.724", "H 1.002 -1.590 2.299", "H 3.857 -0.820 0.703", "H 2.627 -0.459 -0.199", "H -0.419 -2.289 0.422", "H -1.411 -2.031 -0.763", "H 0.546 -0.074 2.037", "H -0.544 1.558 -1.661", "H 1.932 -1.409 -2.203", "H 0.772 -1.215 -1.163"], "intermediate 3": ["F -2.358 2.774 0.994", "Si -0.862 2.157 0.814", "F -0.401 2.681 2.321", "F 0.281 3.055 0.091", "O -1.411 1.684 -0.914", "Si -2.986 1.425 -1.483", "O 0.397 1.372 -2.554", "O 0.337 -3.035 1.905", "O 1.318 -0.646 2.412", "O 3.101 -0.257 0.669", "O -0.649 -1.630 -0.293", "O -0.581 0.582 1.186", "O 1.606 -0.791 -1.545", "H -2.822 0.725 -2.773", "H -3.672 2.720 -1.671", "H -3.696 0.583 -0.500", "H 0.934 0.592 -2.241", "H 0.985 -3.740 1.740", "H 0.999 2.134 -2.557", "H -0.736 -0.140 0.521", "H -0.268 -3.393 2.576", "H 2.103 -0.513 1.734", "H 0.997 -1.597 2.300", "H 3.866 -0.852 0.727", "H 2.646 -0.480 -0.185", "H -0.424 -2.271 0.419", "H -1.415 -1.993 -0.763", "H 0.561 -0.074 2.045", "H -0.604 1.565 -1.633", "H 1.961 -1.427 -2.185", "H 0.794 -1.210 -1.160"], "held point 1": ["F -2.507 -0.211 -0.398", "Si -2.046 1.230 -0.891", "F -2.327 1.300 -2.450", "F -3.056 2.261 -0.231", "O -0.581 -1.222 -2.679", "Si 0.256 -0.385 -3.828", "O -1.127 -2.058 1.535", "O 1.717 0.961 2.236", "O 0.112 2.945 1.954", "O 1.597 0.252 -0.278", "O 0.685 -2.229 -0.500", "O 0.463 -0.890 3.437", "O -0.575 1.629 -0.463", "H 0.740 0.923 -3.316", "H -0.681 -0.153 -4.951", "H 1.431 -1.160 -4.307", "H -0.082 -0.559 4.167", "H -1.802 -1.479 1.141", "H -1.607 -2.850 1.825", "H 1.785 0.653 1.275", "H 1.113 1.791 2.200", "H 0.544 3.809 1.850", "H -0.216 2.706 1.062", "H 1.388 -0.718 -0.379", "H 2.310 0.460 -0.903", "H 0.049 -2.307 0.254", "H 1.217 -3.039 -0.507", "H 1.201 0.219 2.749", "H -0.168 -1.304 2.796", "H -0.098 -1.635 -1.922", "H 0.266 1.059 -0.477"], "the products' complex": ["F -2.792 2.735 -0.543", "Si -1.278 2.272 -0.906", "F -0.972 1.484 -2.297", "F -0.950 3.741 -1.632", "O 1.855 -0.360 -1.269", "Si 2.348 0.525 -2.595", "O -0.107 2.474 0.262", "O -0.211 -3.248 0.981", "O 0.312 -1.080 2.542", "O 1.534 0.642 1.083", "O -0.519 -1.519 -1.091", "O -1.680 0.648 -0.206", "O -2.002 0.376 2.316", "H 1.623 0.055 -3.798", "H 2.086 1.965 -2.369", "H 3.805 0.313 -2.750", "H 1.070 -0.059 1.674", "H 0.359 3.325 0.234", "H 0.978 -0.839 -1.308", "H -0.988 -3.770 1.240", "H 0.504 -3.896 0.865", "H 0.162 -1.929 2.051", "H 0.746 -1.314 3.378", "H 1.752 0.210 0.185", "H 0.861 1.366 0.858", "H -0.455 -2.222 -0.395", "H -0.935 -1.926 -1.866", "H -1.237 -0.188 -0.556", "H -1.848 0.546 0.801", "H -1.230 -0.191 2.554", "H -2.790 -0.135 2.558"], "intermediate 4": ["F 1.831 -1.938 -1.617", "Si 1.853 -0.669 -0.533", "F 2.990 -1.404 0.460", "F 3.067 0.167 -1.349", "O 0.622 0.236 -1.392", "Si 0.883 1.274 -2.664", "O 1.762 0.629 0.794", "O -0.440 -0.668 2.729", "O -1.682 -2.621 -0.674", "O 0.235 2.667 0.916", "O -2.000 1.117 1.400", "O 0.542 -1.561 0.427", "O -1.856 0.000 -0.893", "H 1.635 2.479 -2.245", "H 1.580 0.607 -3.787", "H -0.468 1.691 -3.115", "H 1.176 1.471 0.769", "H 2.524 0.753 1.380", "H -0.841 0.103 -1.085", "H 0.224 -0.251 3.302", "H -0.837 -1.374 3.266", "H -2.235 -3.143 -0.069", "H -1.652 -3.121 -1.506", "H 0.154 3.222 0.124", "H -0.656 2.271 1.061", "H -2.848 1.362 1.802", "H -1.555 0.484 2.018", "H -0.205 -2.027 -0.030", "H 0.205 -1.195 1.295", "H -2.013 0.426 0.027", "H -1.994 -0.989 -0.814"]}, "notes_on_the_results": {"doubts": ["The highest point of the climb is held point 1, and no saddle, so the barrier is only a rough one."]}, "run_times": ["search by a learned potential (OrbMol-v2) plus a model of solvation (31 atoms): 577 s on 32 vCPUs (AMD EPYC).", "convergence of saddles, with the descents to their ends, by B3LYP-D4 in C-PCM water, in PySCF, 11 runs (31 atoms): 291 to 706 s each on 16 vCPUs (AMD EPYC, Intel Xeon).", "relaxation of the lowest candidates by B3LYP-D4 in C-PCM water, in PySCF, 7 runs (31 atoms): 67 to 674 s each on 16 vCPUs (AMD EPYC, Intel Xeon).", "vibrations by B3LYP-D4 in C-PCM water, in PySCF, 10 runs (31 atoms): 656 to 1,531 s each on 32 vCPUs (AMD EPYC).", "def2-TZVPD single points in PySCF, in four functionals in SMD water, and in ωB97M-V also in C-PCM and a vacuum, 14 runs (31 atoms): 647 to 1,083 s each on 8 vCPUs (AMD EPYC, Intel Xeon).", "search by a learned potential (OrbMol-v2) plus a model of solvation, 4 runs (3 to 9 atoms): 10 to 175 s each on 4 vCPUs (AMD EPYC).", "relaxation of the lowest candidates by B3LYP-D4 in C-PCM water, in PySCF, 5 runs (3 to 22 atoms): 16 to 239 s each on 4 vCPUs (AMD EPYC).", "vibrations by B3LYP-D4 in C-PCM water, in PySCF, 4 runs (3 to 9 atoms): 7 to 130 s each on 4 vCPUs (AMD EPYC).", "search by a learned potential (OrbMol-v2) plus a model of solvation (22 atoms): 898 s on 16 vCPUs (AMD EPYC).", "vibrations by B3LYP-D4 in C-PCM water, in PySCF (22 atoms): 265 s on 16 vCPUs (AMD EPYC).", "def2-TZVPD single points in PySCF, in four functionals in SMD water, and in ωB97M-V also in C-PCM and a vacuum, 5 runs (3 to 22 atoms): 18 to 389 s each on 4 vCPUs (AMD EPYC, Intel Xeon)."]}